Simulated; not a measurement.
{"formula": "Ba2SrCa9", "space_group": "P4/mmm", "property": "electric field gradients and quadrupole couplings", "method": {"name": "r²SCAN", "program": "dft", "known_error": "In our tests on 74 crystals, 83 quadrupole couplings of various elements lay typically 10% from the measured ones, and within 25% four times in five, though small ones can be far off."}, "notes": ["The gradients are for atoms at rest. Vzz is the tensor's principal value of largest size. A coupling is the size of eQVzz/h, for the isotope's tabulated quadrupole moment Q (Stone, IAEA, INDC(NDS)-0833, 2021). A site's number counts its element's sites in the structure's order."], "caution": "Some of these results are doubtful; see the notes after them.", "structure": {"cell": {"a": 5.771, "c": 17.21}, "sites": [["Ba", "2g", 0, 0, 0.3303], ["Sr", "1a", 0, 0, 0], ["Ca", "1c", 0.5, 0.5, 0], ["Ca", "2e", 0, 0.5, 0.5], ["Ca", "2h", 0.5, 0.5, 0.3307], ["Ca", "4i", 0, 0.5, 0.1617]], "relaxed_in": "r²SCAN", "starting_structure": "a calculated one from the Alexandria database"}, "values": {"sites": {"Ba": {"Vzz_1e21_V_per_m2": 0.18, "asymmetry": 0.0, "Vzz_axis": "along c", "isotope": "137Ba", "quadrupole_coupling_size_MHz": 1.04, "highest_NQR_line_MHz": 0.518}, "Sr": {"Vzz_1e21_V_per_m2": -0.31, "asymmetry": 0.0, "isotope": "87Sr", "quadrupole_coupling_size_MHz": 2.31, "highest_NQR_line_MHz": 0.386}, "Ca1": {"Vzz_1e21_V_per_m2": 0.26, "asymmetry": 0.0, "isotope": "43Ca", "quadrupole_coupling_size_MHz": 0.26, "highest_NQR_line_MHz": 0.056}, "Ca2": {"Vzz_1e21_V_per_m2": -0.5, "asymmetry": 0.27, "isotope": "43Ca", "quadrupole_coupling_size_MHz": 0.489, "highest_NQR_line_MHz": 0.104}, "Ca3": {"Vzz_1e21_V_per_m2": -0.79, "asymmetry": 0.0, "isotope": "43Ca", "quadrupole_coupling_size_MHz": 0.775, "highest_NQR_line_MHz": 0.166}, "Ca4": {"Vzz_1e21_V_per_m2": -0.4, "asymmetry": 0.17, "isotope": "43Ca", "quadrupole_coupling_size_MHz": 0.392, "highest_NQR_line_MHz": 0.084}}}, "ground_state": {"method": "r²SCAN", "program": "dft", "energy_above_hull_meV_per_atom": 35, "magnetic_order": "none"}, "notes_on_the_results": {"notes": ["At Ba, a coarser mesh of k-points changes the gradient by 19%.", "At Sr, Ca1, Ca2, Ca3 and Ca4, a coarser mesh of k-points may change the gradient by up to a quarter, or by 0.04 × 10²¹ V/m² where it is small."]}, "run_times": {"this_property": ["r²SCAN single point with electric field gradients (12 atoms, 324 k-points): 14 s on 16 vCPUs (AMD EPYC).", "r²SCAN single point with electric field gradients (12 atoms, 144 k-points): 28 s on 4 vCPUs (AMD EPYC).", "Together these used 5.6 vCPU-minutes."]}}